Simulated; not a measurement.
{"formula": "Co3Pt", "space_group": "I4/mmm", "property": "orbital make-up of the electronic states", "method": {"name": "r²SCAN, with Löwdin's projections of the states", "program": "our DFT code", "known_error": "In our tests on 61 crystals, our DFT code and VASP agreed within 0.05 eV on a centre and 1 point on a share nine times in ten, but another choice of orbitals often changes a share by 10 to 60% of itself, and typically moves a centre by 0.1 eV, or by 0.3 for an early metal's d and 0.7 for a metal's p."}, "notes": ["Our DFT code projects the states on free atoms' orbitals, made orthogonal by Löwdin's method, and our own script averages over energy, so counts and shares are approximate.", "A shell's centre is the mean energy of the middle 80% of its filled states, over all its element's atoms, and its marks are the means around their 10% and 90% points. Its count includes its share of the bonds, so a formally empty shell has one too.", "Energies are from the Fermi level, and states are counted down to −12 eV. A shell may have gaps between its marks, so its centre is a mean and needn't be a level. Weight in a distant band can pull a mark far out, and the centre too.", "Densities of states are of both spins, and are converged to about 5%, except beside narrow peaks and in dips. Those at the Fermi level are averaged over about 0.1 eV, so beside a steep edge they take in its tail.", "The rest of the states lies in shells that aren't named, such as most elements' outer s, or in no orbital, as between the atoms. Most metals' empty p shells aren't projected on, so their neighbours' counts and shares take in part of that weight.", "These states are calculated without spin–orbit coupling, which would split Pt 5d.", "The remaining notes are on the crystal's structure and ground state.", "r²SCAN puts the magnetic metals Cr, Fe and Co too low in energy beside many of their compounds, so one that has been made can seem unstable, most of all where that element is among its competing phases.", "r²SCAN can give a metal moments that are too large, or that the real one lacks, and can choose the wrong order."], "caution": "The crystal's structure or ground state is in some doubt; see the notes after the results.", "structure": {"cell": {"a": 3.665, "c": 14.466}, "sites": [["Co", "4c", 0, 0.5, 0], ["Co", "4d", 0, 0.5, 0.25], ["Co", "4e", 0, 0, 0.1245], ["Pt", "4e", 0, 0, 0.3746]], "relaxed_in": "r²SCAN", "starting_structure": "a calculated one from the Alexandria database"}, "values": {"filled_shells": {"Co 3d": {"electrons_per_atom": 7.7, "centre_eV": -2.87, "lower_mark_eV": -5.2, "upper_mark_eV": -0.9}, "Pt 5d": {"electrons_per_atom": 9.1, "centre_eV": -4.14, "lower_mark_eV": -6.1, "upper_mark_eV": -1.4}}, "states_at_the_fermi_level_per_eV_per_atom": 0.86, "mean_states_per_eV_per_atom_in_ranges_from_the_fermi_level": {"−1.5 to 0 eV": 1.03, "−0.3 to 0 eV": 0.79, "0 to 0.3 eV": 0.89, "0 to 1.5 eV": 1.1}, "shares_at_the_fermi_level_percent": {"Co 3d": 79, "Pt 5d": 10, "the rest": 10}, "states_at_the_fermi_level_per_eV_per_atom_of_its_element": {"Co 3d": 0.91, "Pt 5d": 0.35}}, "ground_state": {"method": "r²SCAN", "program": "our DFT code", "energy_above_hull_meV_per_atom": 45, "magnetic_order": "ferromagnetic"}, "notes_on_the_results": {"notes": ["Within 1.5 eV of the Fermi level the density of states, per eV and atom and averaged over about 0.1 eV, is highest (1.97) at the lower end of that range. Within 1.5 eV of the Fermi level it is lowest (0.51) at the upper end of that range.", "The remaining notes are on the crystal's structure and ground state.", "The crystal lies 45 meV per atom above another structure of this formula, one from the Materials Project in space group P6_3/mmc."]}, "run_times": {"this_property": ["Our DFT code, r²SCAN single point with density of states (8 atoms, 10×10×10 k-mesh, 19×19×19 k-mesh for the density of states, spin-polarised): 64 s on 16 vCPUs (AMD EPYC)."]}}